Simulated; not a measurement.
{"formula": "TbErAg2S4", "space_group": "Cmm2", "property": "band gap", "method": {"name": "HSE06, without phonons or spin–orbit coupling", "program": "our DFT code", "known_error": "In our tests on 80 compounds of Cu or Ag, HSE06 missed the measured gap by 0.35 eV on average, and was usually too narrow."}, "notes": ["Real 4f levels can lie within the gap, and absorb light below it.", "The remaining notes are on the crystal's structure and ground state.", "Tb and Er are calculated as trivalent, with their 4f electrons held in the core, so those moments and levels are left out. Their PAW files are pslibrary's, regenerated with an added f projector that was set by agreement with VASP."], "structure": {"cell": {"a": 9.223, "b": 9.229, "c": 4.075}, "sites": [["Ag", "4c", 0.25, 0.25, 0], ["Tb", "2a", 0, 0, 0.2271], ["Er", "2b", 0, 0.5, 0.77], ["S", "4d", 0.2029, 0, 0.73], ["S", "4e", 0, 0.3019, 0.2662]], "relaxed_in": "r²SCAN", "starting_structure": "a calculated one from the Open Quantum Materials Database"}, "values": {"band_gap_eV": 2.22, "gap_type": "direct", "valence_top_at": "Γ", "conduction_bottom_at": "Γ", "least_direct_gap_eV": 2.22}, "ground_state": {"method": "r²SCAN", "program": "our DFT code", "energy_above_hull_meV_per_atom": 2, "band_gap_eV": 1.63, "magnetic_order_without_4f_moments": "none"}, "run_times": {"this_property": ["Our DFT code, HSE06 single point with band energies (8 atoms, 54 k-points, bands at 5 k-points): 94 s on 16 vCPUs (Intel Xeon)."]}}